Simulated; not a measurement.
{"molecule": "Ni(CO)3(NCMe)", "what": "The cross section and rate for the ionisation of (acetonitrile)tricarbonylnickel by electrons, with its polarisability, in the gas", "formula": "C5H3NNiO3", "ligands": {"CO": "carbonyl", "NCMe": "acetonitrile"}, "about": "Each species is calculated as one molecule in vacuum, in its lowest form found. Molecules are chosen to fill series, and some have never been made.", "series": ["The ions of M(CO)3(NCMe), in the gas", "The ions of Ni(CO)3L (L neutral), in the gas"], "method": {"structure": "The lowest form found of the neutral, a singlet, from starts that the learned potential OrbMol-v2 proposed. It was relaxed in ωB97X-D3(BJ), in PySCF.", "cross_section": "The binary-encounter-Bethe (BEB) model of Kim and Rudd (Phys. Rev. A 50, 3954), a formula with no fitted constant, on the binding and kinetic energies of Hartree–Fock orbitals from PySCF 2.15.1. Those are in def2-TZVP. The level with the largest share (81%) of the orbital that ωB97X-D3(BJ)'s ion lacks is moved to ωB97M-V's vertical ionisation energy, as is any that lies above that, and the others keep Hartree–Fock's energies, which are often too deep. The rates depend strongly on those levels, so they're rougher than the peak. It's the total over all the ions that a collision gives, but leaves out excitation followed by autoionisation. Orbitals of like energies are listed together. Atoms beyond Ne have that basis uncontracted, and SBKJC core potentials, after Huo and Kim (Chem. Phys. Lett. 319, 576). Ionisation from those cores is left out.", "on_G₀W₀'s_levels": "The same sum, on ωB97X-D3(BJ)'s orbitals in that basis, with their binding energies from PySCF's G₀W₀ (density-fitted, by analytic continuation), and with no level moved. Each estimates a band of the photoelectron spectrum, without spin–orbit coupling, though beyond about 20 eV a real band often breaks up into satellites. Levels that DFT puts deeper than 40 eV only keep DFT's energies, and are marked so. A level's make-up is Löwdin's, in the free atoms' orbitals.", "dipole_and_polarisability": "ωB97M-V without its VV10 term, in PySCF, with all electrons in x2c-TZVPPall and diffuse functions. The polarisability is the electronic part alone, from the dipole in small static fields."}, "checks_against_measurements": ["On 1 measured peak cross section of a transition metal's compound, BEB on Hartree–Fock's levels is off by 0.30 Å² (2.0%), but that is too few to judge. BEB on G₀W₀'s levels is off by 9.7%.", "The rates, and the cross sections away from the peak, aren't checked.", "On 23 measured first photoelectron bands of transition metals' compounds (mostly closed shells), G₀W₀ is off by a mean of 0.25 eV (2.6%) and at most 0.7 eV, which passes the limit of 5% that was set beforehand. Their deeper levels aren't checked.", "On 16 measured polarisabilities (of hydrides, halides, three metallocenes and OsO4), ωB97M-V is off by a mean of 0.31 Å³ (3.6%), which passes the limit of 6% that was set beforehand, as do its trends. It had no case like this one, so this counts as unchecked."], "doubts": ["Some of these results are doubtful; see the notes after them."], "vertical_ionisation_energy_eV": {"ωB97M-V": 7.09, "PBE0-D3(BJ)": 7.25, "r²SCAN-D4": 7.79, "B2GP-PLYP-D3(BJ)": 9.29}, "Hartree–Fock_orbitals_[binding_eV,kinetic_eV,electrons]": [[9.1, 164.0, 4, "moved to the ionisation energy"], [9.4, 183.1, 2], [11.1, 199.4, 4], [13.9, 46.0, 4], [16.4, 74.3, 4], [16.7, 55.3, 12], [17.0, 60.7, 2], [17.7, 26.8, 4], [18.0, 45.0, 2], [19.9, 43.4, 2], [21.3, 69.1, 6], [28.9, 38.2, 2], [34.4, 60.7, 2], [40.4, 77.6, 6], [84.4, 125.7, 6], [130.3, 66.2, 2], [308.5, 436.1, 10], [424.8, 602.0, 2], [561.3, 794.4, 6]], "BEB_cross_section_Å²": {"8 eV": 0.143, "10 eV": 0.498, "12 eV": 0.924, "15 eV": 1.67, "20 eV": 4.02, "30 eV": 9.23, "50 eV": 14.5, "70 eV": 16.5, "100 eV": 17.2, "200 eV": 15.3, "500 eV": 9.95, "1000 eV": 6.33}, "its_peak": {"eV": 100, "Å²": 17.2}, "BEB_rate_coefficient_for_Maxwellian_electrons_m³_per_s": {"kT = 2 eV": {"value": 5.7e-16, "with_the_methods'_highest_and_lowest_ionisation_energies": [2.1e-16, 5.7e-16]}, "kT = 3 eV": {"value": 3.1e-15, "with_the_methods'_highest_and_lowest_ionisation_energies": [1.8e-15, 3.1e-15]}, "kT = 5 eV": {"value": 1.7e-14, "with_the_methods'_highest_and_lowest_ionisation_energies": [1.3e-14, 1.7e-14]}, "kT = 10 eV": {"value": 9.4e-14, "with_the_methods'_highest_and_lowest_ionisation_energies": [8.2e-14, 9.4e-14]}}, "on_G₀W₀'s_levels": {"G₀W₀_levels_[binding_eV,kinetic_eV,electrons,make-up]": [[7.3, 175.0, 6, "66% Ni 3d"], [8.2, 201.3, 4, "85% Ni 3d"], [13.3, 44.1, 4, "50% N 2p, 35% C 2p"], [14.1, 77.2, 4, "32% C 2s, 25% C 2p"], [14.7, 68.5, 2, "27% N 2p, 20% O 2p"], [15.3, 54.9, 12, "65% O 2p, 30% C 2p"], [16.0, 49.8, 2, "25% O 2p, 23% C 2p"], [16.8, 27.6, 4, "63% C 2p, 26% H 1s"], [18.1, 44.1, 2, "47% C 2p"], [18.3, 72.1, 4, "56% O 2p, 20% O 2s"], [18.6, 59.0, 2, "34% O 2p, 26% C 2s"], [25.6, 39.6, 2, "47% C 2s, 24% H 1s"], [29.6, 61.7, 2, "43% N 2s, 29% C 2s"], [34.2, 78.8, 6, "58% O 2s"], [73.0, 125.6, 6, "99% Ni 3p", "DFT's"], [113.9, 66.1, 2, "97% Ni 3s", "DFT's"], [282.1, 435.4, 10, "99% C 1s", "DFT's"], [393.5, 601.3, 2, "99% N 1s", "DFT's"], [524.7, 793.7, 6, "100% O 1s", "DFT's"]], "BEB_cross_section_Å²": {"8 eV": 0.144, "10 eV": 0.762, "12 eV": 1.37, "15 eV": 2.39, "20 eV": 5.91, "30 eV": 11.9, "50 eV": 17.7, "70 eV": 19.7, "100 eV": 20.3, "200 eV": 17.7, "500 eV": 11.5, "1000 eV": 7.26}, "its_peak": {"eV": 95, "Å²": 20.3}, "BEB_rate_coefficient_for_Maxwellian_electrons_m³_per_s": {"kT = 2 eV": 8.2e-16, "kT = 3 eV": 4.5e-15, "kT = 5 eV": 2.4e-14, "kT = 10 eV": 1.2e-13}, "agreement": "Its first level, at 7.29 eV, is 3% above ωB97M-V's vertical ionisation energy without its spin–orbit shift. Its peak is 18% above that on Hartree–Fock's levels, and its rate at kT = 3 eV is 44% above theirs."}, "in_ωB97M-V": {"dipole_moment_D": 6.92, "mean_polarisability_Å³": 16.0}, "atoms_in_ωB97X-D3(BJ)_Å": "Ni 0.000 0.000 0.000; C -1.689 0.639 0.196; O -2.727 1.096 0.325; C 1.008 0.315 1.478; O 1.633 0.574 2.398; C 0.791 0.652 -1.499; O 1.284 1.120 -2.417; C -0.334 -4.576 -0.481; C -0.226 -3.126 -0.331; N -0.141 -1.989 -0.212; H 0.053 -5.074 0.419; H -1.387 -4.858 -0.624; H 0.249 -4.905 -1.353", "notes_on_the_results": {"doubts": ["The double hybrid lies 1.50 eV outside the other functionals' range for the vertical ionisation energy. Either side may be wrong, as where one determinant describes a species badly."]}, "run_times": ["ωB97X-D3(BJ) relaxations of a neutral species, with its vibrations, and its single points in four functionals and with spin–orbit coupling, and its ions at that structure, its Hartree–Fock orbitals and its dipole in small fields, in PySCF (13 atoms): 807 s on 8 vCPUs (AMD EPYC).", "ωB97X-D3(BJ) single points of a neutral and its cation, with the neutral's Hartree–Fock orbitals and G0W0 levels, in PySCF (13 atoms): 185 s on 8 vCPUs (Intel Xeon)."]}